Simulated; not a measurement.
{"formula": "KPdPuS3", "space_group": "Cmcm", "property": "band gap", "method": {"name": "HSE06, without phonons or spin–orbit coupling", "program": "dft", "known_error": "We have no test on such magnets, and in our tests on four magnetic dioxides of actinides HSE06 missed the measured gap by 0.3 eV on average."}, "notes": ["Whether the gap is direct is judged in the zone of the magnetic cell, which is twice as large as the crystal's primitive cell and folds its bands.", "Spin–orbit coupling, which is left out, splits a partly filled f shell, and may change this gap markedly.", "The remaining notes are on the crystal's structure and ground state.", "A partly filled 5f shell has several states in r²SCAN, and a calculation can end in one that is up to 0.1 eV per atom above the lowest, with another gap and another ranking of the magnetic orders.", "r²SCAN puts the filled 5f levels of plutonium too high and the empty ones too low, so the real gap may be much wider than r²SCAN's.", "r²SCAN can choose the wrong magnetic order, or give one to a crystal that really has none."], "caution": "Some of these results are doubtful; see the notes after them.", "values": {"band_gap_eV": 0.67, "gap_type": "indirect", "least_direct_gap_eV": 1.19, "band_gap_with_spin_orbit_eV": null}, "structure": {"cell": {"a": 4.095, "b": 13.646, "c": 10.371}, "sites": [["K", "4c", 0, 0.2623, 0.25], ["Pd", "4c", 0, 0.5476, 0.25], ["Pu", "4a", 0, 0, 0], ["S", "4c", 0, 0.9484, 0.25], ["S", "8f", 0, 0.3746, 0.5435]], "relaxed_in": "r²SCAN", "starting_structure": "a calculated one from the Alexandria database"}, "ground_state": {"method": "r²SCAN", "program": "dft", "energy_above_hull_meV_per_atom": 80, "band_gap_eV": 0.13, "band_gap_with_spin_orbit_eV": 0.13, "magnetic_order": "antiferromagnetic"}, "notes_on_the_results": {"notes": ["HSE06 can hold up moments and open a false gap in a compound of a 4d or 5d metal that is really a metal, as many ruthenates and molybdates are.", "HSE06 with spin–orbit coupling isn't set up here for magnets. The change that the coupling makes in r²SCAN would leave a gap of 0.67 eV, but what it does to this partly filled shell there needn't hold in HSE06.", "The remaining notes are on the crystal's structure and ground state.", "The ground state's moments on plutonium are the spins alone, without the orbital moments that spin–orbit coupling brings. The real moments on plutonium, and their order, may be quite different, or they may vanish."]}, "run_times": {"this_property": ["HSE06 single point with band energies, 2 runs (24 atoms, 12 k-points, bands at 4 k-points, spin-polarised): 9.6 to 13 min each on 32 vCPUs (Intel Xeon).", "PBEsol+U single point, 2 runs (24 atoms, 6 k-points, spin-polarised): 26 to 45 s each on 4 vCPUs (Intel Xeon).", "PBEsol+U search for the lowest filling of the orbitals (24 atoms, 6 k-points, spin-polarised, light settings): 2.9 min on 4 vCPUs (Intel Xeon).", "Together these used 12 vCPU-hours."]}}